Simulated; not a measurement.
{"formula": "TaAsO4", "space_group": "Pnna", "property": "Bader charges", "method": {"name": "r²SCAN, with Bader's analysis of the density", "program": "our DFT code", "known_error": "In our tests on over 100 crystals, our DFT code's and VASP's mean charges of an element differed by 0.01 e in the median, and by about 0.3 e at most, in perchlorates, where our DFT code's match a calculation with all the electrons."}, "notes": ["A Bader charge is not an oxidation state: in a salt it's usually smaller, and in an alloy it also counts how the atoms share the space.", "Our own script averages the atoms' charges, and gives any maximum of the density on a bond between two like atoms of a non-metal or metalloid to those atoms.", "The values leave out spin–orbit coupling.", "The remaining notes are on the crystal's structure and ground state.", "In a wide-gap oxide of Ti, V, Nb, Ta, Mo or W, the gap in r²SCAN is typically 0 to 15% below the measured edge of absorption, by our tests."], "structure": {"cell": {"a": 5.454, "b": 11.711, "c": 5.003}, "sites": [["Ta", "4d", 0.1267, 0.25, 0.25], ["As", "4c", 0.25, 0, 0.6511], ["O", "8e", 0.088, 0.0899, 0.4153], ["O", "8e", 0.1463, 0.6999, 0.5077]], "relaxed_in": "r²SCAN", "starting_structure": "a calculated one from the Materials Project"}, "values": {"mean_charges_e": {"Ta": 3.06, "As": 1.86, "O": -1.23}, "mean_basin_volumes_Å3": {"Ta": 9.0, "As": 15.8, "O": 13.8}}, "ground_state": {"method": "r²SCAN", "program": "our DFT code", "energy_above_hull_meV_per_atom": 52, "magnetic_order": "none"}, "notes_on_the_results": {"notes": ["The remaining notes are on the crystal's structure and ground state.", "Another structure of this formula, one built by analogy with a form of BiTaO₄, in space group P-1, lies 28 meV per atom below the crystal."]}, "run_times": {"this_property": ["Our DFT code, r²SCAN single point with Bader charges (24 atoms, 144 k-points): 14 s on 16 vCPUs (AMD EPYC)."]}}